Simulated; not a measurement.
{"formula": "La6As5Se", "space_group": "C2/m", "property": "plasma frequency and Fermi velocity", "method": {"name": "r²SCAN+rVV10", "program": "The DFT code and BoltzTraP2 26.3.1", "known_error": "In our tests on 28 metals, its plasma frequencies missed the measured ones by 13% in the median and were mostly too high, most of all in the magnets Fe and FeSn, at 1.7 and 2.6 times the measured."}, "notes": ["BoltzTraP2 interpolated the bands from 183 irreducible k-points. The sums over the Fermi surface are at 300 K, without spin–orbit coupling. The plasma frequency is Drude's, unscreened. All electrons are taken to have one mean free path λ, which isn't calculated. Correlations that make electrons heavier are left out."], "values": {"plasma_frequency_eV": 2.83, "rms_fermi_velocity_1e5_m_per_s": 6.56, "resistivity_times_mean_free_path_1e-16_ohm_m2": 40.6, "lowest_plasma_frequency_eV": 2.73, "highest_plasma_frequency_eV": 2.92, "resistivity_times_mean_free_path_along_best_axis_1e-16_ohm_m2": 37.5, "resistivity_times_mean_free_path_along_worst_axis_1e-16_ohm_m2": 43.4}, "structure": {"cell": {"a": 7.541, "b": 13.068, "c": 7.54, "beta": 109.47}, "sites": [["La", "4i", 0.2466, 0, 0.7529], ["La", "8j", 0.2469, 0.1689, 0.2474], ["As", "2a", 0, 0, 0], ["As", "4g", 0, 0.3345, 0], ["As", "4h", 0, 0.1669, 0.5], ["Se", "2d", 0, 0.5, 0.5]], "relaxed_in": "r²SCAN+rVV10", "starting_structure": "a calculated one from the Alexandria database"}, "ground_state": {"method": "r²SCAN+rVV10", "program": "dft", "energy_above_hull_meV_per_atom": 0, "magnetic_order": "none"}, "notes_on_the_results": {"notes": ["The plasma frequency is 2.92 eV at 13° from the normal to the bc plane, 2.85 along b and 2.73 at 13° from c, with a root mean square of 2.83. On their own k-mesh, these sums have 0.21 states per eV and atom at the Fermi level.", "The resistivity times λ is 37.5 × 10⁻¹⁶ Ω m² at 13° from the normal to the bc plane, 41.3 along b and 43.4 at 13° from c, with a harmonic mean of 40.6."]}, "run_times": {"this_property": ["r²SCAN+rVV10 single point with band energies, 3 runs (12 atoms, 135 k-points): from 18 s (bands at 68 k-points) to 26 s (bands at 183 k-points) on 16 vCPUs (AMD EPYC), summing to 68 s.", "BoltzTraP2, band interpolation and Boltzmann transport, 2 runs (12 atoms, 3 bands): 4 s (68 irreducible k-points) and 4 s (183 irreducible k-points) on 4 vCPUs (AMD EPYC).", "Together these used 19 vCPU-minutes."]}}